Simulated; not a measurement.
{"formula": "Ba2CaAu2", "space_group": "P4/mbm", "property": "electric field gradients and quadrupole couplings", "method": {"name": "r²SCAN", "program": "dft", "known_error": "These runs use's own PAW data, which differ from the ground state's."}, "notes": ["The gradients are for atoms at rest. Vzz is the tensor's principal value of largest size. A coupling is the size of eQVzz/h, for the isotope's tabulated quadrupole moment Q (Stone, IAEA, INDC(NDS)-0833, 2021).", "Spin–orbit coupling is left out, which can move the gradients at and beside Au. In our tests it moved some heavy elements' by next to nothing, and Bi's in Bi₂Se₃ by over half."], "caution": "Some of these results are doubtful; see the notes after them.", "structure": {"cell": {"a": 8.624, "c": 4.625}, "sites": [["Ba", "4g", 0.1577, 0.6577, 0], ["Ca", "2b", 0, 0, 0.5], ["Au", "4h", 0.3536, 0.8536, 0.5]], "relaxed_in": "r²SCAN", "starting_structure": "a calculated one from the Open Quantum Materials Database"}, "values": {"sites": {"Ba": {"Vzz_1e21_V_per_m2": -5.25, "asymmetry": 0.36, "isotope": "137Ba", "quadrupole_coupling_size_MHz": 29.9, "highest_NQR_line_MHz": 15.3}, "Ca": {"Vzz_1e21_V_per_m2": 1.1, "asymmetry": 0.0, "isotope": "43Ca", "quadrupole_coupling_size_MHz": 1.09, "highest_NQR_line_MHz": 0.233}, "Au": {"Vzz_1e21_V_per_m2": -9.34, "asymmetry": 0.42, "Vzz_axis": "at right angles to c", "isotope": "197Au", "quadrupole_coupling_size_MHz": 124, "highest_NQR_line_MHz": 63.6}}}, "ground_state": {"method": "r²SCAN", "program": "dft", "energy_above_hull_meV_per_atom": 32, "magnetic_order": "none"}, "notes_on_the_results": {"notes": ["By Löwdin's projections in the DFT code, Au's d orbitals hold 9.72 electrons, and dxy + dx²−y² − (dxz + dyz)/2 − dz² is 0.00, with z along the axis of Vzz. These counts move charge from anions to cations, so they compare only between sites with like neighbours, and to about 0.03 electron. A positive imbalance makes Vzz more positive, but uneven p orbitals, which aren't counted, often outweigh it.", "The gradient at Au is less sure than the known error says. Those of linear gold(I) were 11 to 38% too small, and those of square-planar gold(III) up to 1.9 mm/s off, most of all where the measured one is near zero.", "At Ba and Ca, a coarser mesh of k-points may change the gradient by up to a quarter, or by 0.04 × 10²¹ V/m² where it is small."]}, "run_times": {"this_property": ["r²SCAN single point with electric field gradients (10 atoms, 1,152 k-points): 2.8 min on 4 vCPUs (Intel Xeon).", "r²SCAN single point with electric field gradients on a coarser k-mesh as a check (10 atoms, 576 k-points): 48 s on 4 vCPUs (Intel Xeon).", "r²SCAN single point (10 atoms, 252 k-points): 40 s on 4 vCPUs (AMD EPYC).", "Together these used 17 vCPU-minutes."]}}